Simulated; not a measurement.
{"series": "Protons in whole cells of amorphous Ga–Zn oxides", "what_changes": "Zn's share of the cations, and the rate of cooling where the members' names differ in it", "about": "These values are gathered from the members' own records, and the series may have further members that aren't given here. A pair of members is compared in the methods that have both. The methods disagree on it if two put it in opposite orders, each by more than any stated margin, and it's otherwise too close to tell if one is within that margin. Signs are counted likewise. A percentage is null where the mean size is within the margin. Agreement between methods doesn't show that they're right.", "quantities": [{"quantity": "the mean over cells of the level (+1/−1) between a cell's lowest forms, with H⁻ alone at −1, from the conduction edge, in eV", "methods_and_checks": ["Plane-wave PAW DFT, in periodic amorphous cells of about 72 metal atoms that a learned potential quenched and r²SCAN relaxed. r²SCAN found the structures, and the hybrids are single points there. DD-PBE0 has 1/ε∞ of exact exchange, and HISS is a double range-separated hybrid. \"HSE06, relaxed\" is no single point, but has each structure converged again in HSE06. The hybrids ran only at each cell's weightiest sites and saddles, of which there are mostly 10 to 25. The film wasn't annealed about the proton. At −1, H may be H⁻ on metal, or a hydroxyl beside two electrons that metals trap, which in In–Ga–Zn oxides is usually the lower. The methods share their cells, so they can agree on a difference that is only the cells' scatter, and the margin is only about one standard error of a difference. A formation energy has the Fermi level at the same method's conduction edge, with the atoms at rest, counts O from ½O₂ and H from ½H₂, and has Kumagai and Oba's correction for a charge's images, as the mean over the cell's converged structures at that charge. The level is the Fermi level at which the lowest forms that were found at the two charges tie, wherever they lie in the cell. It's counted from that edge, so one in the gap is negative. We found no measured thermodynamic level or formation energy of this defect in an amorphous film, so those and their trends with composition are unchecked. r²SCAN and HSE06 make H a shallow donor in crystalline ZnO, In₂O₃ and β-Ga₂O₃, as H or muonium is observed to be, while DD-PBE0 and HISS put its (+1/−1) level 0.3 eV under β-Ga₂O₃'s conduction edge. In dense amorphous InGaZnO₄ each method makes the lowest H⁺ stabler than the lowest H⁻ up to the conduction edge, in all eight cells, and in HSE06 no neutral atom was stable at any of 58 sites, as measured carriers and muons imply. A hydroxyl beside two trapped electrons, which was searched after that check, is stabler than the cell's lowest H⁺ at the edge in one of them in DD-PBE0 and HISS, and in none in r²SCAN or HSE06. With no bar set, H⁻'s filled level there (at the 50 or so sites where it stood out from the valence band) was on average 27% shallower in HSE06 than a measured state that grows with H but may be OH's, and 3 to 6% deeper in HISS and DD-PBE0. Five of hydrogen's harmonic wavenumbers in crystalline ZnO and In₂O₃ were 5.3% from measured ones in r²SCAN (root mean square, with the stretches' anharmonicity taken out), which just misses our bar of 5%. HSE06's gap of amorphous InGaZnO₄ is 21% under measured ones, and DD-PBE0's and HISS's are 8 to 9% over."], "members": [{"member": "In:Ga:Zn = 0:1:0, cooled at 10 K/ps", "note": "8 cells have it, and the standard error is about 0.06. In one of those cells a low site came from another search, which did anneal the film.", "r²SCAN": 0.37, "HSE06": 0.16, "DD-PBE0": -0.38, "HISS": -0.24, "HSE06, relaxed": 0.13}, {"member": "In:Ga:Zn = 0:5:1, cooled at 10 K/ps", "note": "8 cells have it, and the standard error is about 0.05.", "r²SCAN": 0.46, "HSE06": 0.26, "DD-PBE0": -0.26, "HISS": -0.09, "HSE06, relaxed": 0.24}, {"member": "In:Ga:Zn = 0:2:1, cooled at 10 K/ps", "note": "8 cells have it, and the standard error is about 0.07.", "r²SCAN": 0.4, "HSE06": 0.19, "DD-PBE0": -0.36, "HISS": -0.15, "HSE06, relaxed": 0.16}, {"member": "In:Ga:Zn = 0:1:1, cooled at 10 K/ps", "note": "8 cells have it, and the standard error is about 0.06.", "r²SCAN": 0.45, "HSE06": 0.22, "DD-PBE0": -0.3, "HISS": -0.14, "HSE06, relaxed": 0.2}, {"member": "In:Ga:Zn = 0:1:2, cooled at 30 K/ps", "note": "7 cells have it, and the standard error is about 0.08.", "r²SCAN": 0.62, "HSE06": 0.41, "DD-PBE0": -0.09, "HISS": 0.08, "HSE06, relaxed": 0.39}, {"member": "In:Ga:Zn = 0:1:5, cooled at 30 K/ps", "note": "7 cells have it, and the standard error is about 0.05.", "r²SCAN": 0.78, "HSE06": 0.56, "DD-PBE0": 0.11, "HISS": 0.21, "HSE06, relaxed": 0.54}], "agreement": {"margin": 0.12, "all methods": {"on_each_member's_sign": {"agree": 0, "disagree": 4, "too_close_to_tell": 2}, "on_each_pair's_order": {"agree": 9, "disagree": 0, "too_close_to_tell": 6}}, "HSE06 against r²SCAN": {"on_each_member's_sign": {"agree": 6, "disagree": 0}, "on_each_pair's_order": {"agree": 9, "disagree": 0, "too_close_to_tell": 6}, "mean_difference": -0.213, "mean_absolute_difference_as_percent_of_the_mean_size": 41.6, "mean_absolute_difference_in_changes_between_members_as_percent_of_their_mean_size": 6.6}, "DD-PBE0 against r²SCAN": {"on_each_member's_sign": {"agree": 0, "disagree": 4, "too_close_to_tell": 2}, "on_each_pair's_order": {"agree": 9, "disagree": 0, "too_close_to_tell": 6}, "mean_difference": -0.727, "mean_absolute_difference_as_percent_of_the_mean_size": 141.6, "mean_absolute_difference_in_changes_between_members_as_percent_of_their_mean_size": 22.1}, "HISS against r²SCAN": {"on_each_member's_sign": {"agree": 1, "disagree": 3, "too_close_to_tell": 2}, "on_each_pair's_order": {"agree": 9, "disagree": 0, "too_close_to_tell": 6}, "mean_difference": -0.568, "mean_absolute_difference_as_percent_of_the_mean_size": 110.7, "mean_absolute_difference_in_changes_between_members_as_percent_of_their_mean_size": 18.0}, "HSE06, relaxed against r²SCAN": {"on_each_member's_sign": {"agree": 6, "disagree": 0}, "on_each_pair's_order": {"agree": 9, "disagree": 0, "too_close_to_tell": 6}, "mean_difference": -0.237, "mean_absolute_difference_as_percent_of_the_mean_size": 46.1, "mean_absolute_difference_in_changes_between_members_as_percent_of_their_mean_size": 6.6}}}, {"quantity": "the mean over cells of the level (+1/−1) between a cell's lowest forms, with the lower of H⁻ and a hydroxyl beside two trapped electrons, from the conduction edge, in eV", "methods_and_checks": ["Plane-wave PAW DFT, in periodic amorphous cells of about 72 metal atoms that a learned potential quenched and r²SCAN relaxed. r²SCAN found the structures, and the hybrids are single points there. DD-PBE0 has 1/ε∞ of exact exchange, and HISS is a double range-separated hybrid. \"HSE06, relaxed\" is no single point, but has each structure converged again in HSE06. The hybrids ran only at each cell's weightiest sites and saddles, of which there are mostly 10 to 25. The film wasn't annealed about the proton. At −1, H may be H⁻ on metal, or a hydroxyl beside two electrons that metals trap, which in In–Ga–Zn oxides is usually the lower. The methods share their cells, so they can agree on a difference that is only the cells' scatter, and the margin is only about one standard error of a difference. A formation energy has the Fermi level at the same method's conduction edge, with the atoms at rest, counts O from ½O₂ and H from ½H₂, and has Kumagai and Oba's correction for a charge's images, as the mean over the cell's converged structures at that charge. The level is the Fermi level at which the lowest forms that were found at the two charges tie, wherever they lie in the cell. It's counted from that edge, so one in the gap is negative. At −1, H was also searched throughout the cell as a hydroxyl beside two electrons that metals trap, mostly by drawing two metals together as the O between them made way. That search was at (¼, ¼, ¼), and passed over any form whose undoing left the glass itself lower. Each such form has its own correction for images. It had no hops, so how fast it arises is unknown. We found no measured thermodynamic level or formation energy of this defect in an amorphous film, so those and their trends with composition are unchecked. r²SCAN and HSE06 make H a shallow donor in crystalline ZnO, In₂O₃ and β-Ga₂O₃, as H or muonium is observed to be, while DD-PBE0 and HISS put its (+1/−1) level 0.3 eV under β-Ga₂O₃'s conduction edge. In dense amorphous InGaZnO₄ each method makes the lowest H⁺ stabler than the lowest H⁻ up to the conduction edge, in all eight cells, and in HSE06 no neutral atom was stable at any of 58 sites, as measured carriers and muons imply. A hydroxyl beside two trapped electrons, which was searched after that check, is stabler than the cell's lowest H⁺ at the edge in one of them in DD-PBE0 and HISS, and in none in r²SCAN or HSE06. With no bar set, H⁻'s filled level there (at the 50 or so sites where it stood out from the valence band) was on average 27% shallower in HSE06 than a measured state that grows with H but may be OH's, and 3 to 6% deeper in HISS and DD-PBE0. Five of hydrogen's harmonic wavenumbers in crystalline ZnO and In₂O₃ were 5.3% from measured ones in r²SCAN (root mean square, with the stretches' anharmonicity taken out), which just misses our bar of 5%. HSE06's gap of amorphous InGaZnO₄ is 21% under measured ones, and DD-PBE0's and HISS's are 8 to 9% over."], "members": [{"member": "In:Ga:Zn = 0:1:0, cooled at 10 K/ps", "note": "8 cells have it, and the standard error is about 0.06. In one of those cells a low site came from another search, which did anneal the film.", "r²SCAN": 0.24, "HSE06": 0.01, "DD-PBE0": -0.51, "HISS": -0.33, "HSE06, relaxed": -0.02}, {"member": "In:Ga:Zn = 0:5:1, cooled at 10 K/ps", "note": "8 cells have it, and the standard error is about 0.05.", "r²SCAN": 0.38, "HSE06": 0.18, "DD-PBE0": -0.34, "HISS": -0.15, "HSE06, relaxed": 0.15}, {"member": "In:Ga:Zn = 0:2:1, cooled at 10 K/ps", "note": "8 cells have it, and the standard error is about 0.06.", "r²SCAN": 0.29, "HSE06": 0.06, "DD-PBE0": -0.46, "HISS": -0.23, "HSE06, relaxed": 0.04}, {"member": "In:Ga:Zn = 0:1:1, cooled at 10 K/ps", "note": "8 cells have it, and the standard error is about 0.06.", "r²SCAN": 0.4, "HSE06": 0.17, "DD-PBE0": -0.34, "HISS": -0.15, "HSE06, relaxed": 0.15}, {"member": "In:Ga:Zn = 0:1:2, cooled at 30 K/ps", "note": "7 cells have it, and the standard error is about 0.08.", "r²SCAN": 0.58, "HSE06": 0.38, "DD-PBE0": -0.11, "HISS": 0.07, "HSE06, relaxed": 0.36}, {"member": "In:Ga:Zn = 0:1:5, cooled at 30 K/ps", "note": "7 cells have it, and the standard error is about 0.03. In 2 of those cells it rests on a trap that is shallow in r²SCAN, and half or more of such forms ionised in a larger cell.", "r²SCAN": 0.61, "HSE06": 0.41, "DD-PBE0": -0.02, "HISS": 0.15, "HSE06, relaxed": 0.39}], "agreement": {"margin": 0.12, "all methods": {"on_each_member's_sign": {"agree": 0, "disagree": 4, "too_close_to_tell": 2}, "on_each_pair's_order": {"agree": 10, "disagree": 0, "too_close_to_tell": 5}}, "HSE06 against r²SCAN": {"on_each_member's_sign": {"agree": 4, "disagree": 0, "too_close_to_tell": 2}, "on_each_pair's_order": {"agree": 10, "disagree": 0, "too_close_to_tell": 5}, "mean_difference": -0.215, "mean_absolute_difference_as_percent_of_the_mean_size": 51.6, "mean_absolute_difference_in_changes_between_members_as_percent_of_their_mean_size": 9.9}, "DD-PBE0 against r²SCAN": {"on_each_member's_sign": {"agree": 0, "disagree": 4, "too_close_to_tell": 2}, "on_each_pair's_order": {"agree": 10, "disagree": 0, "too_close_to_tell": 5}, "mean_difference": -0.713, "mean_absolute_difference_as_percent_of_the_mean_size": 171.2, "mean_absolute_difference_in_changes_between_members_as_percent_of_their_mean_size": 29.2}, "HISS against r²SCAN": {"on_each_member's_sign": {"agree": 1, "disagree": 4, "too_close_to_tell": 1}, "on_each_pair's_order": {"agree": 10, "disagree": 0, "too_close_to_tell": 5}, "mean_difference": -0.523, "mean_absolute_difference_as_percent_of_the_mean_size": 125.6, "mean_absolute_difference_in_changes_between_members_as_percent_of_their_mean_size": 24.8}, "HSE06, relaxed against r²SCAN": {"on_each_member's_sign": {"agree": 4, "disagree": 0, "too_close_to_tell": 2}, "on_each_pair's_order": {"agree": 10, "disagree": 0, "too_close_to_tell": 5}, "mean_difference": -0.238, "mean_absolute_difference_as_percent_of_the_mean_size": 57.2, "mean_absolute_difference_in_changes_between_members_as_percent_of_their_mean_size": 11.3}}}, {"quantity": "the mean over cells of a cell's lowest formation energy at charge +1, with the Fermi level at the conduction edge, in eV", "methods_and_checks": ["Plane-wave PAW DFT, in periodic amorphous cells of about 72 metal atoms that a learned potential quenched and r²SCAN relaxed. r²SCAN found the structures, and the hybrids are single points there. DD-PBE0 has 1/ε∞ of exact exchange, and HISS is a double range-separated hybrid. \"HSE06, relaxed\" is no single point, but has each structure converged again in HSE06. The hybrids ran only at each cell's weightiest sites and saddles, of which there are mostly 10 to 25. The film wasn't annealed about the proton. At −1, H may be H⁻ on metal, or a hydroxyl beside two electrons that metals trap, which in In–Ga–Zn oxides is usually the lower. The methods share their cells, so they can agree on a difference that is only the cells' scatter, and the margin is only about one standard error of a difference. A formation energy has the Fermi level at the same method's conduction edge, with the atoms at rest, counts O from ½O₂ and H from ½H₂, and has Kumagai and Oba's correction for a charge's images, as the mean over the cell's converged structures at that charge. The level is the Fermi level at which the lowest forms that were found at the two charges tie, wherever they lie in the cell. It's counted from that edge, so one in the gap is negative. We found no measured thermodynamic level or formation energy of this defect in an amorphous film, so those and their trends with composition are unchecked. r²SCAN and HSE06 make H a shallow donor in crystalline ZnO, In₂O₃ and β-Ga₂O₃, as H or muonium is observed to be, while DD-PBE0 and HISS put its (+1/−1) level 0.3 eV under β-Ga₂O₃'s conduction edge. In dense amorphous InGaZnO₄ each method makes the lowest H⁺ stabler than the lowest H⁻ up to the conduction edge, in all eight cells, and in HSE06 no neutral atom was stable at any of 58 sites, as measured carriers and muons imply. A hydroxyl beside two trapped electrons, which was searched after that check, is stabler than the cell's lowest H⁺ at the edge in one of them in DD-PBE0 and HISS, and in none in r²SCAN or HSE06. With no bar set, H⁻'s filled level there (at the 50 or so sites where it stood out from the valence band) was on average 27% shallower in HSE06 than a measured state that grows with H but may be OH's, and 3 to 6% deeper in HISS and DD-PBE0. Five of hydrogen's harmonic wavenumbers in crystalline ZnO and In₂O₃ were 5.3% from measured ones in r²SCAN (root mean square, with the stretches' anharmonicity taken out), which just misses our bar of 5%. HSE06's gap of amorphous InGaZnO₄ is 21% under measured ones, and DD-PBE0's and HISS's are 8 to 9% over."], "members": [{"member": "In:Ga:Zn = 0:1:0, cooled at 10 K/ps", "note": "8 cells have it, and the standard error is about 0.06. In one of those cells a low site came from another search, which did anneal the film.", "r²SCAN": -0.42, "HSE06": -0.19, "DD-PBE0": 0.3, "HISS": 0.1, "HSE06, relaxed": -0.16}, {"member": "In:Ga:Zn = 0:5:1, cooled at 10 K/ps", "note": "8 cells have it, and the standard error is about 0.10.", "r²SCAN": -0.56, "HSE06": -0.34, "DD-PBE0": 0.17, "HISS": -0.05, "HSE06, relaxed": -0.31}, {"member": "In:Ga:Zn = 0:2:1, cooled at 10 K/ps", "note": "8 cells have it, and the standard error is about 0.07.", "r²SCAN": -0.6, "HSE06": -0.36, "DD-PBE0": 0.15, "HISS": -0.11, "HSE06, relaxed": -0.34}, {"member": "In:Ga:Zn = 0:1:1, cooled at 10 K/ps", "note": "8 cells have it, and the standard error is about 0.03.", "r²SCAN": -0.65, "HSE06": -0.42, "DD-PBE0": 0.07, "HISS": -0.14, "HSE06, relaxed": -0.4}, {"member": "In:Ga:Zn = 0:1:2, cooled at 30 K/ps", "note": "7 cells have it, and the standard error is about 0.09.", "r²SCAN": -0.95, "HSE06": -0.73, "DD-PBE0": -0.26, "HISS": -0.48, "HSE06, relaxed": -0.71}, {"member": "In:Ga:Zn = 0:1:5, cooled at 30 K/ps", "note": "7 cells have it, and the standard error is about 0.07.", "r²SCAN": -1.09, "HSE06": -0.89, "DD-PBE0": -0.47, "HISS": -0.64, "HSE06, relaxed": -0.87}], "agreement": {"margin": 0.14, "all methods": {"on_each_member's_sign": {"agree": 2, "disagree": 3, "too_close_to_tell": 1}, "on_each_pair's_order": {"agree": 10, "disagree": 0, "too_close_to_tell": 5}}, "HSE06 against r²SCAN": {"on_each_member's_sign": {"agree": 6, "disagree": 0}, "on_each_pair's_order": {"agree": 10, "disagree": 0, "too_close_to_tell": 5}, "mean_difference": 0.223, "mean_absolute_difference_as_percent_of_the_mean_size": 31.4, "mean_absolute_difference_in_changes_between_members_as_percent_of_their_mean_size": 5.3}, "DD-PBE0 against r²SCAN": {"on_each_member's_sign": {"agree": 2, "disagree": 3, "too_close_to_tell": 1}, "on_each_pair's_order": {"agree": 10, "disagree": 0, "too_close_to_tell": 5}, "mean_difference": 0.705, "mean_absolute_difference_as_percent_of_the_mean_size": 99.1, "mean_absolute_difference_in_changes_between_members_as_percent_of_their_mean_size": 16.8}, "HISS against r²SCAN": {"on_each_member's_sign": {"agree": 2, "disagree": 0, "too_close_to_tell": 4}, "on_each_pair's_order": {"agree": 10, "disagree": 0, "too_close_to_tell": 5}, "mean_difference": 0.492, "mean_absolute_difference_as_percent_of_the_mean_size": 69.1, "mean_absolute_difference_in_changes_between_members_as_percent_of_their_mean_size": 10.7}, "HSE06, relaxed against r²SCAN": {"on_each_member's_sign": {"agree": 6, "disagree": 0}, "on_each_pair's_order": {"agree": 10, "disagree": 0, "too_close_to_tell": 5}, "mean_difference": 0.247, "mean_absolute_difference_as_percent_of_the_mean_size": 34.7, "mean_absolute_difference_in_changes_between_members_as_percent_of_their_mean_size": 5.7}}}, {"quantity": "the mean over cells of a cell's lowest formation energy at charge −1 as H⁻, with the Fermi level at the conduction edge, in eV", "methods_and_checks": ["Plane-wave PAW DFT, in periodic amorphous cells of about 72 metal atoms that a learned potential quenched and r²SCAN relaxed. r²SCAN found the structures, and the hybrids are single points there. DD-PBE0 has 1/ε∞ of exact exchange, and HISS is a double range-separated hybrid. \"HSE06, relaxed\" is no single point, but has each structure converged again in HSE06. The hybrids ran only at each cell's weightiest sites and saddles, of which there are mostly 10 to 25. The film wasn't annealed about the proton. At −1, H may be H⁻ on metal, or a hydroxyl beside two electrons that metals trap, which in In–Ga–Zn oxides is usually the lower. The methods share their cells, so they can agree on a difference that is only the cells' scatter, and the margin is only about one standard error of a difference. A formation energy has the Fermi level at the same method's conduction edge, with the atoms at rest, counts O from ½O₂ and H from ½H₂, and has Kumagai and Oba's correction for a charge's images, as the mean over the cell's converged structures at that charge. The level is the Fermi level at which the lowest forms that were found at the two charges tie, wherever they lie in the cell. It's counted from that edge, so one in the gap is negative. We found no measured thermodynamic level or formation energy of this defect in an amorphous film, so those and their trends with composition are unchecked. r²SCAN and HSE06 make H a shallow donor in crystalline ZnO, In₂O₃ and β-Ga₂O₃, as H or muonium is observed to be, while DD-PBE0 and HISS put its (+1/−1) level 0.3 eV under β-Ga₂O₃'s conduction edge. In dense amorphous InGaZnO₄ each method makes the lowest H⁺ stabler than the lowest H⁻ up to the conduction edge, in all eight cells, and in HSE06 no neutral atom was stable at any of 58 sites, as measured carriers and muons imply. A hydroxyl beside two trapped electrons, which was searched after that check, is stabler than the cell's lowest H⁺ at the edge in one of them in DD-PBE0 and HISS, and in none in r²SCAN or HSE06. With no bar set, H⁻'s filled level there (at the 50 or so sites where it stood out from the valence band) was on average 27% shallower in HSE06 than a measured state that grows with H but may be OH's, and 3 to 6% deeper in HISS and DD-PBE0. Five of hydrogen's harmonic wavenumbers in crystalline ZnO and In₂O₃ were 5.3% from measured ones in r²SCAN (root mean square, with the stretches' anharmonicity taken out), which just misses our bar of 5%. HSE06's gap of amorphous InGaZnO₄ is 21% under measured ones, and DD-PBE0's and HISS's are 8 to 9% over."], "members": [{"member": "In:Ga:Zn = 0:1:0, cooled at 10 K/ps", "note": "8 cells have it, and the standard error is about 0.09. In one of those cells a low site came from another search, which did anneal the film.", "r²SCAN": 0.32, "HSE06": 0.12, "DD-PBE0": -0.46, "HISS": -0.39, "HSE06, relaxed": 0.09}, {"member": "In:Ga:Zn = 0:5:1, cooled at 10 K/ps", "note": "8 cells have it, and the standard error is about 0.07.", "r²SCAN": 0.37, "HSE06": 0.19, "DD-PBE0": -0.36, "HISS": -0.22, "HSE06, relaxed": 0.17}, {"member": "In:Ga:Zn = 0:2:1, cooled at 10 K/ps", "note": "8 cells have it, and the standard error is about 0.11.", "r²SCAN": 0.21, "HSE06": 0.01, "DD-PBE0": -0.57, "HISS": -0.41, "HSE06, relaxed": -0.01}, {"member": "In:Ga:Zn = 0:1:1, cooled at 10 K/ps", "note": "8 cells have it, and the standard error is about 0.11.", "r²SCAN": 0.25, "HSE06": 0.02, "DD-PBE0": -0.54, "HISS": -0.43, "HSE06, relaxed": 0.0}, {"member": "In:Ga:Zn = 0:1:2, cooled at 30 K/ps", "note": "7 cells have it, and the standard error is about 0.10.", "r²SCAN": 0.29, "HSE06": 0.09, "DD-PBE0": -0.43, "HISS": -0.32, "HSE06, relaxed": 0.08}, {"member": "In:Ga:Zn = 0:1:5, cooled at 30 K/ps", "note": "7 cells have it, and the standard error is about 0.10.", "r²SCAN": 0.46, "HSE06": 0.23, "DD-PBE0": -0.25, "HISS": -0.21, "HSE06, relaxed": 0.22}], "agreement": {"margin": 0.16, "all methods": {"on_each_member's_sign": {"agree": 0, "disagree": 6}, "on_each_pair's_order": {"agree": 2, "disagree": 0, "too_close_to_tell": 13}}, "HSE06 against r²SCAN": {"on_each_member's_sign": {"agree": 2, "disagree": 0, "too_close_to_tell": 4}, "on_each_pair's_order": {"agree": 2, "disagree": 0, "too_close_to_tell": 13}, "mean_difference": -0.207, "mean_absolute_difference_as_percent_of_the_mean_size": 65.3, "mean_absolute_difference_in_changes_between_members_as_percent_of_their_mean_size": null}, "DD-PBE0 against r²SCAN": {"on_each_member's_sign": {"agree": 0, "disagree": 6}, "on_each_pair's_order": {"agree": 3, "disagree": 0, "too_close_to_tell": 12}, "mean_difference": -0.752, "mean_absolute_difference_as_percent_of_the_mean_size": 237.4, "mean_absolute_difference_in_changes_between_members_as_percent_of_their_mean_size": null}, "HISS against r²SCAN": {"on_each_member's_sign": {"agree": 0, "disagree": 6}, "on_each_pair's_order": {"agree": 2, "disagree": 0, "too_close_to_tell": 13}, "mean_difference": -0.647, "mean_absolute_difference_as_percent_of_the_mean_size": 204.2, "mean_absolute_difference_in_changes_between_members_as_percent_of_their_mean_size": null}, "HSE06, relaxed against r²SCAN": {"on_each_member's_sign": {"agree": 2, "disagree": 0, "too_close_to_tell": 4}, "on_each_pair's_order": {"agree": 2, "disagree": 0, "too_close_to_tell": 13}, "mean_difference": -0.225, "mean_absolute_difference_as_percent_of_the_mean_size": 71.1, "mean_absolute_difference_in_changes_between_members_as_percent_of_their_mean_size": null}}}, {"quantity": "the mean over cells of the long-range barrier at charge +1, in eV", "methods_and_checks": ["Plane-wave PAW DFT, in periodic amorphous cells of about 72 metal atoms that a learned potential quenched and r²SCAN relaxed. r²SCAN found the structures, and the hybrids are single points there. DD-PBE0 has 1/ε∞ of exact exchange, and HISS is a double range-separated hybrid. \"HSE06, relaxed\" is no single point, but has each structure converged again in HSE06. The hybrids ran only at each cell's weightiest sites and saddles, of which there are mostly 10 to 25. The film wasn't annealed about the proton. At −1, H may be H⁻ on metal, or a hydroxyl beside two electrons that metals trap, which in In–Ga–Zn oxides is usually the lower. The methods share their cells, so they can agree on a difference that is only the cells' scatter, and the margin is only about one standard error of a difference. D is the diffusivity of one defect of charge +1 on a cell's network of hops, and the barrier is that of the lowest way across it. D at the edge is for the Fermi level at the conduction edge, if the proton freely becomes the cell's lowest hydride or, where that was searched, its lowest hydroxyl beside two trapped electrons, which are assumed not to move. It counts H's own three modes in each. A hydride can in fact hop, which may raise it by several decades where the (+1/−1) level is in the gap, while a lower form at −1 would lower it. For H⁺ in crystalline In₂O₃, HSE06's diffusivity at 450 °C was 6 times the measured one, within our bar of 30 times, but its activation energy was 44% (0.21 eV) too high, which misses our bar of 25%. In amorphous InGaZnO₄, HSE06's diffusivity (a geometric mean of eight cells) was off from four measured ones by a factor of 12 (from the logarithms' root mean square), within the bar of 30, being about 12 times too low at 100 °C and 19 times too high at 400. Its activation energy was 54% (0.44 eV) over the slope through those four, which misses the bar of 25%, and the other methods' were 46 to 68% over. The search was widened after the first comparison, in which HSE06 had a factor of 14 and 61%. The four are from one study, by way of a later paper's figure, of films rich in H whose ratio we took to be 1:1:1, and don't lie on one line: deuterium's slope up to 200 °C is 0.89 eV, and H's from 300 °C is 1.29. In crystalline ZnO, where we set no bar as measured slopes disagree, HSE06's diffusivity at 300 °C was about 85 times two measured ones, which traps may lower. Models of films' anneals and transistors' drift that were built on like calculations have missed their tests against measurements."], "members": [{"member": "In:Ga:Zn = 0:1:0, cooled at 10 K/ps", "note": "8 cells have it, and the standard error is about 0.07. In one of those cells a low site came from another search, which did anneal the film.", "r²SCAN": 1.3, "HSE06": 1.31, "DD-PBE0": 1.35, "HISS": 1.45, "HSE06, relaxed": 1.31}, {"member": "In:Ga:Zn = 0:5:1, cooled at 10 K/ps", "note": "8 cells have it, and the standard error is about 0.10.", "r²SCAN": 1.34, "HSE06": 1.39, "DD-PBE0": 1.43, "HISS": 1.54, "HSE06, relaxed": 1.39}, {"member": "In:Ga:Zn = 0:2:1, cooled at 10 K/ps", "note": "8 cells have it, and the standard error is about 0.06.", "r²SCAN": 1.25, "HSE06": 1.3, "DD-PBE0": 1.37, "HISS": 1.49, "HSE06, relaxed": 1.3}, {"member": "In:Ga:Zn = 0:1:1, cooled at 10 K/ps", "note": "8 cells have it, and the standard error is about 0.04.", "r²SCAN": 1.19, "HSE06": 1.25, "DD-PBE0": 1.29, "HISS": 1.4, "HSE06, relaxed": 1.25}, {"member": "In:Ga:Zn = 0:1:2, cooled at 30 K/ps", "note": "7 cells have it, and the standard error is about 0.06.", "r²SCAN": 1.33, "HSE06": 1.38, "DD-PBE0": 1.42, "HISS": 1.52, "HSE06, relaxed": 1.38}, {"member": "In:Ga:Zn = 0:1:5, cooled at 30 K/ps", "note": "7 cells have it, and the standard error is about 0.09.", "r²SCAN": 1.25, "HSE06": 1.32, "DD-PBE0": 1.35, "HISS": 1.46, "HSE06, relaxed": 1.32}], "agreement": {"margin": 0.14, "all methods": {"on_each_member's_sign": {"agree": 6, "disagree": 0}, "on_each_pair's_order": {"agree": 0, "disagree": 0, "too_close_to_tell": 15}}, "HSE06 against r²SCAN": {"on_each_member's_sign": {"agree": 6, "disagree": 0}, "on_each_pair's_order": {"agree": 0, "disagree": 0, "too_close_to_tell": 15}, "mean_difference": 0.0483, "mean_absolute_difference_as_percent_of_the_mean_size": 3.8, "mean_absolute_difference_in_changes_between_members_as_percent_of_their_mean_size": null}, "DD-PBE0 against r²SCAN": {"on_each_member's_sign": {"agree": 6, "disagree": 0}, "on_each_pair's_order": {"agree": 0, "disagree": 0, "too_close_to_tell": 15}, "mean_difference": 0.0917, "mean_absolute_difference_as_percent_of_the_mean_size": 7.2, "mean_absolute_difference_in_changes_between_members_as_percent_of_their_mean_size": null}, "HISS against r²SCAN": {"on_each_member's_sign": {"agree": 6, "disagree": 0}, "on_each_pair's_order": {"agree": 0, "disagree": 0, "too_close_to_tell": 15}, "mean_difference": 0.2, "mean_absolute_difference_as_percent_of_the_mean_size": 15.7, "mean_absolute_difference_in_changes_between_members_as_percent_of_their_mean_size": null}, "HSE06, relaxed against r²SCAN": {"on_each_member's_sign": {"agree": 6, "disagree": 0}, "on_each_pair's_order": {"agree": 0, "disagree": 0, "too_close_to_tell": 15}, "mean_difference": 0.0483, "mean_absolute_difference_as_percent_of_the_mean_size": 3.8, "mean_absolute_difference_in_changes_between_members_as_percent_of_their_mean_size": null}}}, {"quantity": "the mean over cells of the formation energy at charge +1 at the top of the lowest way of hops across a cell, with the Fermi level at the conduction edge, in eV", "methods_and_checks": ["Plane-wave PAW DFT, in periodic amorphous cells of about 72 metal atoms that a learned potential quenched and r²SCAN relaxed. r²SCAN found the structures, and the hybrids are single points there. DD-PBE0 has 1/ε∞ of exact exchange, and HISS is a double range-separated hybrid. \"HSE06, relaxed\" is no single point, but has each structure converged again in HSE06. The hybrids ran only at each cell's weightiest sites and saddles, of which there are mostly 10 to 25. The film wasn't annealed about the proton. At −1, H may be H⁻ on metal, or a hydroxyl beside two electrons that metals trap, which in In–Ga–Zn oxides is usually the lower. The methods share their cells, so they can agree on a difference that is only the cells' scatter, and the margin is only about one standard error of a difference. A formation energy has the Fermi level at the same method's conduction edge, with the atoms at rest, counts O from ½O₂ and H from ½H₂, and has Kumagai and Oba's correction for a charge's images, as the mean over the cell's converged structures at that charge. The level is the Fermi level at which the lowest forms that were found at the two charges tie, wherever they lie in the cell. It's counted from that edge, so one in the gap is negative. For H⁺ in crystalline In₂O₃, HSE06's diffusivity at 450 °C was 6 times the measured one, within our bar of 30 times, but its activation energy was 44% (0.21 eV) too high, which misses our bar of 25%. In amorphous InGaZnO₄, HSE06's diffusivity (a geometric mean of eight cells) was off from four measured ones by a factor of 12 (from the logarithms' root mean square), within the bar of 30, being about 12 times too low at 100 °C and 19 times too high at 400. Its activation energy was 54% (0.44 eV) over the slope through those four, which misses the bar of 25%, and the other methods' were 46 to 68% over. The search was widened after the first comparison, in which HSE06 had a factor of 14 and 61%. The four are from one study, by way of a later paper's figure, of films rich in H whose ratio we took to be 1:1:1, and don't lie on one line: deuterium's slope up to 200 °C is 0.89 eV, and H's from 300 °C is 1.29. In crystalline ZnO, where we set no bar as measured slopes disagree, HSE06's diffusivity at 300 °C was about 85 times two measured ones, which traps may lower. Models of films' anneals and transistors' drift that were built on like calculations have missed their tests against measurements."], "members": [{"member": "In:Ga:Zn = 0:1:0, cooled at 10 K/ps", "note": "8 cells have it, and the standard error is about 0.05. In one of those cells a low site came from another search, which did anneal the film.", "r²SCAN": 0.87, "HSE06": 1.11, "DD-PBE0": 1.65, "HISS": 1.55, "HSE06, relaxed": 1.14}, {"member": "In:Ga:Zn = 0:5:1, cooled at 10 K/ps", "note": "8 cells have it, and the standard error is about 0.05.", "r²SCAN": 0.78, "HSE06": 1.05, "DD-PBE0": 1.6, "HISS": 1.49, "HSE06, relaxed": 1.08}, {"member": "In:Ga:Zn = 0:2:1, cooled at 10 K/ps", "note": "8 cells have it, and the standard error is about 0.07.", "r²SCAN": 0.66, "HSE06": 0.94, "DD-PBE0": 1.52, "HISS": 1.38, "HSE06, relaxed": 0.97}, {"member": "In:Ga:Zn = 0:1:1, cooled at 10 K/ps", "note": "8 cells have it, and the standard error is about 0.03.", "r²SCAN": 0.54, "HSE06": 0.83, "DD-PBE0": 1.37, "HISS": 1.25, "HSE06, relaxed": 0.85}, {"member": "In:Ga:Zn = 0:1:2, cooled at 30 K/ps", "note": "7 cells have it, and the standard error is about 0.04.", "r²SCAN": 0.38, "HSE06": 0.66, "DD-PBE0": 1.17, "HISS": 1.04, "HSE06, relaxed": 0.67}, {"member": "In:Ga:Zn = 0:1:5, cooled at 30 K/ps", "note": "7 cells have it, and the standard error is about 0.03.", "r²SCAN": 0.16, "HSE06": 0.43, "DD-PBE0": 0.88, "HISS": 0.82, "HSE06, relaxed": 0.45}], "agreement": {"margin": 0.09, "all methods": {"on_each_member's_sign": {"agree": 6, "disagree": 0}, "on_each_pair's_order": {"agree": 13, "disagree": 0, "too_close_to_tell": 2}}, "HSE06 against r²SCAN": {"on_each_member's_sign": {"agree": 6, "disagree": 0}, "on_each_pair's_order": {"agree": 14, "disagree": 0, "too_close_to_tell": 1}, "mean_difference": 0.272, "mean_absolute_difference_as_percent_of_the_mean_size": 48.1, "mean_absolute_difference_in_changes_between_members_as_percent_of_their_mean_size": 6.0}, "DD-PBE0 against r²SCAN": {"on_each_member's_sign": {"agree": 6, "disagree": 0}, "on_each_pair's_order": {"agree": 13, "disagree": 0, "too_close_to_tell": 2}, "mean_difference": 0.8, "mean_absolute_difference_as_percent_of_the_mean_size": 141.6, "mean_absolute_difference_in_changes_between_members_as_percent_of_their_mean_size": 18.1}, "HISS against r²SCAN": {"on_each_member's_sign": {"agree": 6, "disagree": 0}, "on_each_pair's_order": {"agree": 14, "disagree": 0, "too_close_to_tell": 1}, "mean_difference": 0.69, "mean_absolute_difference_as_percent_of_the_mean_size": 122.1, "mean_absolute_difference_in_changes_between_members_as_percent_of_their_mean_size": 9.9}, "HSE06, relaxed against r²SCAN": {"on_each_member's_sign": {"agree": 6, "disagree": 0}, "on_each_pair's_order": {"agree": 14, "disagree": 0, "too_close_to_tell": 1}, "mean_difference": 0.295, "mean_absolute_difference_as_percent_of_the_mean_size": 52.2, "mean_absolute_difference_in_changes_between_members_as_percent_of_their_mean_size": 5.5}}}, {"quantity": "the mean over cells of log10 of D, in cm²/s, at 300 °C", "methods_and_checks": ["Plane-wave PAW DFT, in periodic amorphous cells of about 72 metal atoms that a learned potential quenched and r²SCAN relaxed. r²SCAN found the structures, and the hybrids are single points there. DD-PBE0 has 1/ε∞ of exact exchange, and HISS is a double range-separated hybrid. \"HSE06, relaxed\" is no single point, but has each structure converged again in HSE06. The hybrids ran only at each cell's weightiest sites and saddles, of which there are mostly 10 to 25. The film wasn't annealed about the proton. At −1, H may be H⁻ on metal, or a hydroxyl beside two electrons that metals trap, which in In–Ga–Zn oxides is usually the lower. The methods share their cells, so they can agree on a difference that is only the cells' scatter, and the margin is only about one standard error of a difference. D is the diffusivity of one defect of charge +1 on a cell's network of hops, and the barrier is that of the lowest way across it. D at the edge is for the Fermi level at the conduction edge, if the proton freely becomes the cell's lowest hydride or, where that was searched, its lowest hydroxyl beside two trapped electrons, which are assumed not to move. It counts H's own three modes in each. A hydride can in fact hop, which may raise it by several decades where the (+1/−1) level is in the gap, while a lower form at −1 would lower it. For H⁺ in crystalline In₂O₃, HSE06's diffusivity at 450 °C was 6 times the measured one, within our bar of 30 times, but its activation energy was 44% (0.21 eV) too high, which misses our bar of 25%. In amorphous InGaZnO₄, HSE06's diffusivity (a geometric mean of eight cells) was off from four measured ones by a factor of 12 (from the logarithms' root mean square), within the bar of 30, being about 12 times too low at 100 °C and 19 times too high at 400. Its activation energy was 54% (0.44 eV) over the slope through those four, which misses the bar of 25%, and the other methods' were 46 to 68% over. The search was widened after the first comparison, in which HSE06 had a factor of 14 and 61%. The four are from one study, by way of a later paper's figure, of films rich in H whose ratio we took to be 1:1:1, and don't lie on one line: deuterium's slope up to 200 °C is 0.89 eV, and H's from 300 °C is 1.29. In crystalline ZnO, where we set no bar as measured slopes disagree, HSE06's diffusivity at 300 °C was about 85 times two measured ones, which traps may lower. Models of films' anneals and transistors' drift that were built on like calculations have missed their tests against measurements."], "members": [{"member": "In:Ga:Zn = 0:1:0, cooled at 10 K/ps", "note": "8 cells have it, and the standard error is about 0.6. In one of those cells a low site came from another search, which did anneal the film.", "r²SCAN": -12.3, "HSE06": -12.5, "DD-PBE0": -12.8, "HISS": -13.4, "HSE06, relaxed": -12.4}, {"member": "In:Ga:Zn = 0:5:1, cooled at 10 K/ps", "note": "8 cells have it, and the standard error is about 0.8.", "r²SCAN": -12.4, "HSE06": -12.8, "DD-PBE0": -13.1, "HISS": -13.8, "HSE06, relaxed": -12.8}, {"member": "In:Ga:Zn = 0:2:1, cooled at 10 K/ps", "note": "8 cells have it, and the standard error is about 0.3.", "r²SCAN": -11.8, "HSE06": -12.0, "DD-PBE0": -12.2, "HISS": -13.1, "HSE06, relaxed": -12.0}, {"member": "In:Ga:Zn = 0:1:1, cooled at 10 K/ps", "note": "8 cells have it, and the standard error is about 0.3.", "r²SCAN": -11.1, "HSE06": -11.5, "DD-PBE0": -11.8, "HISS": -12.5, "HSE06, relaxed": -11.5}, {"member": "In:Ga:Zn = 0:1:2, cooled at 30 K/ps", "note": "7 cells have it, and the standard error is about 0.6.", "r²SCAN": -12.4, "HSE06": -12.8, "DD-PBE0": -13.0, "HISS": -13.7, "HSE06, relaxed": -12.8}, {"member": "In:Ga:Zn = 0:1:5, cooled at 30 K/ps", "note": "7 cells have it, and the standard error is about 0.6.", "r²SCAN": -11.7, "HSE06": -12.3, "DD-PBE0": -12.6, "HISS": -13.2, "HSE06, relaxed": -12.3}], "agreement": {"margin": 1.09, "all methods": {"on_each_member's_sign": {"agree": 6, "disagree": 0}, "on_each_pair's_order": {"agree": 2, "disagree": 0, "too_close_to_tell": 13}}, "HSE06 against r²SCAN": {"on_each_member's_sign": {"agree": 6, "disagree": 0}, "on_each_pair's_order": {"agree": 2, "disagree": 0, "too_close_to_tell": 13}, "mean_difference": -0.367, "mean_absolute_difference_as_percent_of_the_mean_size": 3.1, "mean_absolute_difference_in_changes_between_members_as_percent_of_their_mean_size": null}, "DD-PBE0 against r²SCAN": {"on_each_member's_sign": {"agree": 6, "disagree": 0}, "on_each_pair's_order": {"agree": 2, "disagree": 0, "too_close_to_tell": 13}, "mean_difference": -0.633, "mean_absolute_difference_as_percent_of_the_mean_size": 5.3, "mean_absolute_difference_in_changes_between_members_as_percent_of_their_mean_size": null}, "HISS against r²SCAN": {"on_each_member's_sign": {"agree": 6, "disagree": 0}, "on_each_pair's_order": {"agree": 2, "disagree": 0, "too_close_to_tell": 13}, "mean_difference": -1.33, "mean_absolute_difference_as_percent_of_the_mean_size": 11.2, "mean_absolute_difference_in_changes_between_members_as_percent_of_their_mean_size": null}, "HSE06, relaxed against r²SCAN": {"on_each_member's_sign": {"agree": 6, "disagree": 0}, "on_each_pair's_order": {"agree": 2, "disagree": 0, "too_close_to_tell": 13}, "mean_difference": -0.35, "mean_absolute_difference_as_percent_of_the_mean_size": 2.9, "mean_absolute_difference_in_changes_between_members_as_percent_of_their_mean_size": null}}}, {"quantity": "the mean over cells of log10 of D at the edge, in cm²/s, at 300 °C", "methods_and_checks": ["Plane-wave PAW DFT, in periodic amorphous cells of about 72 metal atoms that a learned potential quenched and r²SCAN relaxed. r²SCAN found the structures, and the hybrids are single points there. DD-PBE0 has 1/ε∞ of exact exchange, and HISS is a double range-separated hybrid. \"HSE06, relaxed\" is no single point, but has each structure converged again in HSE06. The hybrids ran only at each cell's weightiest sites and saddles, of which there are mostly 10 to 25. The film wasn't annealed about the proton. At −1, H may be H⁻ on metal, or a hydroxyl beside two electrons that metals trap, which in In–Ga–Zn oxides is usually the lower. The methods share their cells, so they can agree on a difference that is only the cells' scatter, and the margin is only about one standard error of a difference. D is the diffusivity of one defect of charge +1 on a cell's network of hops, and the barrier is that of the lowest way across it. D at the edge is for the Fermi level at the conduction edge, if the proton freely becomes the cell's lowest hydride or, where that was searched, its lowest hydroxyl beside two trapped electrons, which are assumed not to move. It counts H's own three modes in each. A hydride can in fact hop, which may raise it by several decades where the (+1/−1) level is in the gap, while a lower form at −1 would lower it. For H⁺ in crystalline In₂O₃, HSE06's diffusivity at 450 °C was 6 times the measured one, within our bar of 30 times, but its activation energy was 44% (0.21 eV) too high, which misses our bar of 25%. In amorphous InGaZnO₄, HSE06's diffusivity (a geometric mean of eight cells) was off from four measured ones by a factor of 12 (from the logarithms' root mean square), within the bar of 30, being about 12 times too low at 100 °C and 19 times too high at 400. Its activation energy was 54% (0.44 eV) over the slope through those four, which misses the bar of 25%, and the other methods' were 46 to 68% over. The search was widened after the first comparison, in which HSE06 had a factor of 14 and 61%. The four are from one study, by way of a later paper's figure, of films rich in H whose ratio we took to be 1:1:1, and don't lie on one line: deuterium's slope up to 200 °C is 0.89 eV, and H's from 300 °C is 1.29. In crystalline ZnO, where we set no bar as measured slopes disagree, HSE06's diffusivity at 300 °C was about 85 times two measured ones, which traps may lower. Models of films' anneals and transistors' drift that were built on like calculations have missed their tests against measurements."], "members": [{"member": "In:Ga:Zn = 0:1:0, cooled at 10 K/ps", "note": "8 cells have it, and the standard error is about 0.8. In one of those cells a low site came from another search, which did anneal the film.", "r²SCAN": -12.3, "HSE06": -13.7, "DD-PBE0": -22.0, "HISS": -19.7, "HSE06, relaxed": -13.9}, {"member": "In:Ga:Zn = 0:5:1, cooled at 10 K/ps", "note": "8 cells have it, and the standard error is about 0.6.", "r²SCAN": -12.4, "HSE06": -12.9, "DD-PBE0": -19.2, "HISS": -16.8, "HSE06, relaxed": -13.0}, {"member": "In:Ga:Zn = 0:2:1, cooled at 10 K/ps", "note": "8 cells have it, and the standard error is about 0.7.", "r²SCAN": -11.9, "HSE06": -12.7, "DD-PBE0": -20.5, "HISS": -17.6, "HSE06, relaxed": -12.8}, {"member": "In:Ga:Zn = 0:1:1, cooled at 10 K/ps", "note": "8 cells have it, and the standard error is about 0.6.", "r²SCAN": -11.1, "HSE06": -11.6, "DD-PBE0": -18.2, "HISS": -16.2, "HSE06, relaxed": -11.6}, {"member": "In:Ga:Zn = 0:1:2, cooled at 30 K/ps", "note": "7 cells have it, and the standard error is about 0.7.", "r²SCAN": -12.4, "HSE06": -12.8, "DD-PBE0": -16.0, "HISS": -15.2, "HSE06, relaxed": -12.8}, {"member": "In:Ga:Zn = 0:1:5, cooled at 30 K/ps", "note": "7 cells have it, and the standard error is about 0.6.", "r²SCAN": -11.7, "HSE06": -12.3, "DD-PBE0": -13.4, "HISS": -13.2, "HSE06, relaxed": -12.3}], "agreement": {"margin": 1.14, "all methods": {"on_each_member's_sign": {"agree": 6, "disagree": 0}, "on_each_pair's_order": {"agree": 1, "disagree": 1, "too_close_to_tell": 13}}, "HSE06 against r²SCAN": {"on_each_member's_sign": {"agree": 6, "disagree": 0}, "on_each_pair's_order": {"agree": 3, "disagree": 0, "too_close_to_tell": 12}, "mean_difference": -0.7, "mean_absolute_difference_as_percent_of_the_mean_size": 5.8, "mean_absolute_difference_in_changes_between_members_as_percent_of_their_mean_size": null}, "DD-PBE0 against r²SCAN": {"on_each_member's_sign": {"agree": 6, "disagree": 0}, "on_each_pair's_order": {"agree": 1, "disagree": 1, "too_close_to_tell": 13}, "mean_difference": -6.25, "mean_absolute_difference_as_percent_of_the_mean_size": 52.2, "mean_absolute_difference_in_changes_between_members_as_percent_of_their_mean_size": null}, "HISS against r²SCAN": {"on_each_member's_sign": {"agree": 6, "disagree": 0}, "on_each_pair's_order": {"agree": 1, "disagree": 0, "too_close_to_tell": 14}, "mean_difference": -4.48, "mean_absolute_difference_as_percent_of_the_mean_size": 37.5, "mean_absolute_difference_in_changes_between_members_as_percent_of_their_mean_size": null}, "HSE06, relaxed against r²SCAN": {"on_each_member's_sign": {"agree": 6, "disagree": 0}, "on_each_pair's_order": {"agree": 3, "disagree": 0, "too_close_to_tell": 12}, "mean_difference": -0.767, "mean_absolute_difference_as_percent_of_the_mean_size": 6.4, "mean_absolute_difference_in_changes_between_members_as_percent_of_their_mean_size": null}}}]}